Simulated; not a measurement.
{"formula": "NiRuGa2", "space_group": "P4/mmm", "property": "surface energy and work function", "of": {"face": "(1 0 0)", "terminations": ["NiGa, with RuGa at 2.05 Å beneath it as cut", "RuGa, with NiGa at 2.05 Å beneath it as cut"]}, "method": {"name": "r²SCAN on a slab", "program": "dft", "known_error": "In our r²SCAN tests, work functions were 0.2 eV too low on average and up to 0.7 (37 faces of 16 crystals), and five elements' mean surface energies within 21% of measurement; compounds' are untested."}, "notes": ["The slab has no spin, so any moment that Ni would take up at the face is left out.", "The surface stress is rough: in our test on one face of a metal, it went from 0.8 to 1.9 N/m with the mesh and the thickness.", "The cut breaks 16.1 Ga–Ga (2.90 Å), 16.1 Ni–Ga (2.55 Å), 16.1 Ni–Ru (2.90 Å) and 16.1 Ru–Ga (2.55 Å) bonds per nm², for the two new faces together.", "The slab's two sides differ, so its energy and stress are their means, and any pair of numbers is in the order of the terminations.", "The slab is bare and stoichiometric. A learned potential (PET-OMat) chose its cut and starting positions, from which r²SCAN relaxed it, with its middle held. A reconstruction may have been missed, and no other thickness was tried."], "caution": "The crystal's structure or ground state is in some doubt; see the notes after the results.", "structure": {"cell": {"a": 4.099, "c": 3.038}, "sites": [["Ni", "1a", 0, 0, 0], ["Ru", "1c", 0.5, 0.5, 0], ["Ga", "2e", 0, 0.5, 0.5]], "relaxed_in": "r²SCAN", "starting_structure": "a calculated one from the Open Quantum Materials Database", "slab": {"atoms": 16, "thickness_A": 16.4, "surface_cell": {"a": 3.04, "b": 4.1, "gamma": 90.0}}}, "values": {"mean_surface_energy_J_per_m2": 1.57, "work_function_eV": [5.02, 4.77], "mean_tensile_surface_stress_averaged_over_directions_N_per_m": 4.2, "outer_atoms_move_out_from_slab_middle_A": [{"Ni": -0.08, "Ga": 0.14}, {"Ru": -0.1, "Ga": 0.2}]}, "ground_state": {"method": "r²SCAN", "program": "dft", "energy_above_hull_meV_per_atom": 10, "magnetic_order": "none"}, "notes_on_the_results": {"notes": ["The remaining notes are on the crystal's structure and ground state.", "Learned potentials relaxed some other structures of this formula and put them higher, and DFT didn't calculate them, so one may still be lower."]}, "run_times": {"this_property": ["The learned potential PET-OMat, first guess at the structure, which DFT may not use (4 atoms): 7 s on 4 vCPUs (Intel Xeon).", "The learned potential PET-OMat, screening and relaxations of candidate slabs, 3 runs (at most 112 atoms): from 27 s (1 face) to 2.2 min (13 faces) on 16 vCPUs, summing to 3.1 min.", "r²SCAN relaxation in a fixed cell, 2 runs (cell with vacuum): 42 s (16 atoms, 108 k-points, 4 steps) and 2.0 min (28 atoms, 64 k-points, 5 steps) on 4 vCPUs.", "r²SCAN relaxation in a fixed cell (20 atoms, 81 k-points, cell with vacuum, 6 steps): 13 s on 16 vCPUs (AMD EPYC).", "r²SCAN single point, 5 runs: from 24 s (4 atoms, 4,312 k-points) to 68 s (16 atoms, 252 k-points, cell with vacuum) on 4 vCPUs, summing to 3.8 min.", "r²SCAN single point (20 atoms, 196 k-points, cell with vacuum): 33 s on 16 vCPUs (Intel Xeon).", "Together these used 89 vCPU-minutes.", "These runs were for 3 cuts of its faces together."]}}